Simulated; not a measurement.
{"subject": "Diffusion of one Cu adatom on one layer of pseudomorphic W on Mo(110)", "series": ["Adatoms on one layer of pseudomorphic W on Mo(110), in which the adatom changes", "Cu adatoms on Mo(110), with a pseudomorphic cap beneath them, in which the cap changes"], "substrate": "The cell has Mo₄₈W₁₆ and one adatom, in 10.89 × 10.89 Å at 109°, and is 22.2 Å high. It was cut from the bcc crystal (a = 3.143 Å in r²SCAN+rVV10), with close-packed rows along x, and its lowest 32 atoms are held. The added element's arrangement is a chosen model, begun on the sites that continue the metal's own stacking, and wasn't compared with others, such as mixed, clustered or misfitted ones. The clean slab was relaxed in each semilocal method, also from one random shake, which found nothing lower by over 0.02 eV. No other reconstruction was tried, whatever the real face does.", "method": {"r²SCAN+rVV10": "Plane-wave PAW in the DFT code, with a cutoff of 450 eV (the middle of a smooth one), 3 × 3 k-points centred on Γ, Gaussian smearing of 0.15 eV extrapolated to zero, and a dipole correction. Sites and saddles were run without spin, unless a test of each found a lower magnetic state. Each site and saddle is converged to 0.03 eV/Å on DFT's own forces, and each saddle's DFT curvature along its path is negative or nearly zero, unless a doubt says otherwise. Forces had an SCF tolerance of 1e-6 eV an atom, which is looser than the default. Each energy had the default, and the program's search for lower electronic states.", "PBEsol": "Converged in the same way at its own lattice constant (-0.4%), with a cutoff of 420 eV. Its points began at r²SCAN+rVV10's, and it had no search of its own for other sites or paths.", "RPBE": "Converged in the same way at its own lattice constant (+1.0%), with a cutoff of 420 eV. Its points began at r²SCAN+rVV10's, and it had no search of its own for other sites or paths.", "search": "The learned potential PET-MAD-S v1.6.0 and then PET-OMat-S v1.0.0, corrected to this case's 10 r²SCAN+rVV10 points, proposed the structures. From 6 unlike places it found 1 site and traced 2 paths between sites, and 2 exchanges with one surface atom, of which DFT followed the lowest if it came within about 0.6 eV of the hops. Every energy here is DFT's, but which sites a saddle joins, and the stability of each point in other directions, rest on that corrected potential. An exchange that DFT didn't follow can still end far below the adatom's lowest site.", "left_out": "The energies have no zero-point or thermal part, and no spin–orbit coupling. The cell is neutral, and the surface has no defects but those named."}, "known_errors": ["No measurement on a strained, capped, alloyed or partly covered metal was compared. Against 87 measured barriers on flat faces, mostly of metals, r²SCAN+rVV10's median error is 26% (0.08 eV), more often too high than too low, which misses our mark of 20%. Between cases that share an adatom or a substrate and differ by over 0.1 eV, it has the right order in 169 of 186 pairs, with a mean error of 47% of the mean difference. The measurements have errors too, and those of different laboratories sometimes differ severalfold. On the 67 that all three have, the median errors are 25% in r²SCAN+rVV10, 26% in PBEsol and 19% in RPBE.", "Against 26 measured adsorption energies of metal atoms, nearly all on metals, r²SCAN+rVV10's median error is 26% (0.53 eV; always guessing the measured median gives 15%), and it binds too strongly in 21. That misses our mark of 10%.", "A harder search from other starts, begun on another potential, was made for 24 random cases of this sort. It changed none of 31 barriers by over 0.03 eV, and 2 more had a value in only one of the searches. Rearranged structures are only met by chance, and it met one over 0.1 eV below the usual search's lowest in 1 of those cases. In one its lowest site was 1.6 eV (20%) higher.", "In 15 random cases on flat metals, two more layers with a finer k-mesh and more vacuum changed barriers by a mean of 0.01 eV (2% of their mean size) and at most 0.03 eV, and adsorption energies by a mean of 0.04 eV (1% or less of their mean size) and at most 0.14 eV. In 1 case the larger cell gave no barrier. In one more the two cells' lowest sites were unlike structures, 2.8 eV apart.", "In 11 random cases on flat metals, a wider cell changed barriers by a mean of 0.01 eV (3% of their mean size) and at most 0.07 eV, and adsorption energies by a mean of 0.04 eV (1% of their mean size) and at most 0.11 eV. In one more the two cells' lowest sites were unlike structures, 1.1 eV apart."], "meanings": "An adsorption energy is from the clean slab and the free atom, and is negative where the atom binds. A barrier for hopping is the highest saddle on the lowest route that was found from the adatom's lowest site to a copy of it, less that site's energy. A structure counts as rearranged, and not as a site, if an atom of the slab has left its place, or if the adatom lies over 2 Å below where it would touch the slab from above (by covalent radii).", "energies_eV": {"barrier for hopping, in the easiest direction": {"r²SCAN+rVV10": 0.341, "PBEsol": 0.336, "RPBE": 0.27}, "adsorption energy": {"r²SCAN+rVV10": -3.977, "PBEsol": -3.914, "RPBE": -3.12}}, "agreement_between_methods": ["The barrier for hopping spans 0.071 eV among these 3 methods, or 22% of their mean size.", "The adsorption energy spans 0.857 eV among these 3 methods, or 23% of their mean size.", "They agree on the sign of each energy that more than one of them gives."], "rates_per_second": {"about": "At 25, 100, 250 and 400 °C, for crossing one copy of that saddle from the site that its barrier counts from, by transition-state theory with no tunnelling or recrossing. Every method takes r²SCAN+rVV10's prefactors, which treat the adatom alone, on a held slab, as a quantum harmonic oscillator. The prefactors haven't been checked against measurements, and an error of 0.1 eV in a barrier changes a rate 49-fold at 25 °C and 5.6-fold at 400 °C.", "hopping, in the easiest direction": {"prefactor": "1.1e12, 1.1e12, 1.1e12, 1.1e12 (from vibrations of 1.0, 3.7 and 5.6 THz at the site, and 3.2 and 5.9 THz across the saddle)", "r²SCAN+rVV10": "1.9e6, 2.7e7, 5.6e8, 3.0e9", "PBEsol": "2.3e6, 3.1e7, 6.3e8, 3.3e9", "RPBE": "3.0e7, 2.4e8, 2.7e9, 1.0e10", "fastest_over_slowest": "16, 9.1, 4.8, 3.4"}}, "routes_in_r²SCAN+rVV10": {"barrier for hopping, in the easiest direction": "Routes of this height span the whole plane. On the corrected potential one of them has 1 move, of 2.7 Å, and advances by (0.9, -2.6) Å."}, "sites_and_saddles_in_r²SCAN+rVV10": {"lowest site": {"place": "a long bridge (the lattice's own site)", "nearest_neighbours_A": "2 W at 2.49, 2 W at 2.88", "height_over_the_clean_slab's_outermost_atom_A": 1.89, "most_displaced_atom_of_the_slab": "W, by 0.06 Å", "adatom's_Bader_charge_e": -0.22, "adatom's_Hirshfeld_moment_muB": 0.0, "change_in_the_work_function_eV": -0.26, "atoms_around_the_adatom_A": "Cu 0.00 0.00 0.00; W 0.94 1.33 -1.89; W -0.94 -1.33 -1.89; W -1.80 1.28 -1.84; W 1.81 -1.28 -1.84; Mo 0.00 0.00 -4.04"}, "saddle of the hop": {"energy_over_the_lowest_site_eV": 0.341, "place": "a short bridge", "nearest_neighbours_A": "2 W at 2.48", "height_over_the_clean_slab's_outermost_atom_A": 2.04, "most_displaced_atom_of_the_slab": "W, by 0.04 Å", "adatom's_Bader_charge_e": -0.16, "adatom's_Hirshfeld_moment_muB": 0.0, "change_in_the_work_function_eV": -0.35, "adatom's_rough_share_of_the_motion_along_the_path": 0.98, "atoms_around_the_adatom_A": "Cu 0.00 0.00 0.00; W -1.40 0.00 -2.04; W 1.40 0.00 -2.04; W -0.45 -2.56 -2.01; W 0.45 2.56 -2.01; W 2.27 -2.57 -2.02; W -2.27 2.57 -2.02"}}, "clean_surface": {"work_function_eV": {"r²SCAN+rVV10": 5.04, "PBEsol": 4.97, "RPBE": 4.73}, "top_layer's_d_band_centre_from_the_Fermi_level_eV": {"r²SCAN+rVV10": {"W": -0.01}}}, "free_atom": {"moment_muB": {"r²SCAN+rVV10": 1.0, "PBEsol": 1.0, "RPBE": 1.0}}, "run_times": ["r²SCAN+rVV10 relaxation of a bulk metal in the DFT code (1 atoms): 9 s on 8 vCPUs (AMD EPYC).", "r²SCAN+rVV10 relaxation of a clean slab (64 atoms): 422 s on 16 vCPUs (AMD EPYC).", "search for sites and paths on the learned potential PET-MAD-S v1.6.0 (65 atoms): 114 s on 8 vCPUs (Intel Xeon).", "r²SCAN+rVV10 single points that steer the search in the DFT code, 2 runs (65 atoms): 85 to 157 s each on 16 vCPUs (AMD EPYC, Intel Xeon).", "search for sites and paths on the learned potential PET-OMat-S v1.0.0, corrected to the DFT points so far, 2 runs (65 atoms): 97 to 157 s each on 8 vCPUs (Intel Xeon).", "r²SCAN+rVV10 points that settle a minimum, and its search for lower states, in the DFT code (65 atoms): 1,154 s on 16 vCPUs (Intel Xeon).", "r²SCAN+rVV10 points that settle a saddle, and its search for lower states, in the DFT code (65 atoms): 672 s on 16 vCPUs (Intel Xeon).", "r²SCAN+rVV10 single point of a clean slab, with the search for lower states, in the DFT code (64 atoms): 433 s on 16 vCPUs (AMD EPYC).", "r²SCAN+rVV10 states of a free atom in the DFT code (1 atoms): 31 s on 8 vCPUs (AMD EPYC).", "r²SCAN+rVV10 single points for the adatom's vibrations in the DFT code, 2 runs (65 atoms): 295 to 881 s each on 16 vCPUs (Intel Xeon).", "PBEsol relaxation of a bulk metal in the DFT code (1 atoms): 7 s on 8 vCPUs (AMD EPYC).", "PBEsol relaxation of a clean slab, 2 runs (64 atoms): 20 to 194 s each on 16 vCPUs (AMD EPYC).", "PBEsol single point of a clean slab, with the search for lower states, in the DFT code (64 atoms): 233 s on 16 vCPUs (AMD EPYC).", "PBEsol states of a free atom in the DFT code (1 atoms): 11 s on 8 vCPUs (AMD EPYC).", "PBEsol points that settle a minimum, and its search for lower states, in the DFT code (65 atoms): 245 s on 16 vCPUs (AMD EPYC).", "PBEsol points that settle a saddle, and its search for lower states, in the DFT code (65 atoms): 298 s on 16 vCPUs (Intel Xeon).", "RPBE relaxation of a bulk metal in the DFT code (1 atoms): 7 s on 8 vCPUs (AMD EPYC).", "RPBE relaxation of a clean slab, 2 runs (64 atoms): 21 to 224 s each on 16 vCPUs (AMD EPYC).", "RPBE single point of a clean slab, with the search for lower states, in the DFT code (64 atoms): 194 s on 16 vCPUs (AMD EPYC).", "RPBE states of a free atom in the DFT code (1 atoms): 11 s on 8 vCPUs (AMD EPYC).", "RPBE points that settle a minimum, and its search for lower states, in the DFT code (65 atoms): 241 s on 16 vCPUs (AMD EPYC).", "RPBE points that settle a saddle, and its search for lower states, in the DFT code (65 atoms): 243 s on 16 vCPUs (AMD EPYC)."]}